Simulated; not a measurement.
{"formula": "Tl3NpCl6", "space_group": "P2_1/c", "property": "relaxed structure and formation energy", "method": {"name": "r²SCAN+rVV10", "program": "dft", "known_error": "On compounds of Pa to Cm in our tests, with or without rVV10, it missed over 50 measured formation enthalpies by 0.07 to 0.08 eV per atom and 147 volumes by 2.2% on average."}, "notes": ["The values with spin–orbit coupling rest on a further run, with no atom moved and the spins started along c. All the others leave it out. With Pa to Cm we haven't tested the coupling's effect on the formation energy against measurement, and it can differ much between functionals and between programs.", "The hull is built from a list of measured and predicted phases of these elements, in the same method. Most of those were relaxed by a learned potential and then loosely by DFT, which in a few left the potential's cell as it was.", "In our tests the cohesive energies of Th to Cm missed by up to 1 eV per atom.", "Without spin–orbit coupling, which lowers free atoms of Tl, Pb, Bi and Po, the cohesive energy is too high.", "A label such as Tl1 counts that element's sites, in the structure's order.", "The formation energy is relative to hcp Tl, α-Np and Cl₂ molecules.", "Our list of phases has no other structure of this formula, so none was compared.", "A partly filled 5f shell has several states in r²SCAN, and a calculation can end in one that is up to 0.1 eV per atom above the lowest, with another gap and another ranking of the magnetic orders.", "The moments on neptunium are the spins alone, without the orbital moment, which opposes the spin and is usually as large or larger. The real moments on neptunium, and their order, may be quite different, or they may vanish.", "Neptunium has no stable isotope, so this crystal is radioactive.", "With spin–orbit coupling a gap in r²SCAN+rVV10 is usually too narrow, so it needn't be nearer the real one than the gap without.", "r²SCAN+rVV10 can choose the wrong magnetic order, or give one to a crystal that really has none."], "caution": "Some of these results are doubtful; see the notes after them.", "values": {"formation_energy_eV_per_atom": -1.704, "energy_above_hull_meV_per_atom": 37, "cohesive_energy_eV_per_atom": 3.69, "band_gap_eV": 1.81, "gap_is_direct": false, "least_direct_gap_eV": 1.85, "density_g_per_cm3": 5.62, "volume_Å3_per_atom": 31.42, "magnetic_order": "ferromagnetic", "kind_of_order_is_decided_in_this_method": false, "net_moment_μB_per_formula_unit": 4.0, "formation_energy_with_spin_orbit_eV_per_atom": -1.626, "band_gap_with_spin_orbit_eV": 1.47, "dimensions_of_bonding": 3, "is_polar": false, "nearest_neighbours_Å": {"Np–Cl": 2.74, "Tl–Cl": 3.08}, "neighbours": {"Tl1": "6 Cl (2 at 3.12, 2 at 3.15 and 2 at 3.16 Å) [TlCl₆ octahedron, angles 78 to 102°]", "Tl2": "7 Cl at 3.08 to 3.47 Å [1 more Cl at 4.00 Å]", "Np": "6 Cl at 2.74 Å [NpCl₆ octahedron]", "Cl1": "1 Np at 2.74 Å and 4 Tl at 3.15 to 3.47 Å", "Cl2": "1 Np at 2.74 Å and 3 Tl (1 at 3.16, 1 at 3.22 and 1 at 3.39 Å)", "Cl3": "1 Np at 2.74 Å and 3 Tl (1 at 3.08, 1 at 3.12 and 1 at 3.19 Å)"}, "lowest_mixture_of_other_formulas": [{"formula": "TlCl", "space_group": "Pm-3m", "share_of_atoms": 0.6, "formation_energy_eV_per_atom": -1.214, "structure_is_from": "the Materials Project"}, {"formula": "NpCl3", "space_group": "P6_3/m", "share_of_atoms": 0.4, "formation_energy_eV_per_atom": -2.533, "structure_is_from": "the Materials Project"}], "energy_above_that_mixture_meV_per_atom": 37}, "structure": {"cell": {"a": 7.164, "b": 8.356, "c": 12.158, "beta": 120.28}, "sites": [["Tl", "2a", 0, 0, 0], ["Tl", "4e", 0.1998, 0.0915, 0.7451], ["Np", "2d", 0.5, 0, 0.5], ["Cl", "4e", 0.1306, 0.1596, 0.4499], ["Cl", "4e", 0.2803, 0.716, 0.424], ["Cl", "4e", 0.4177, 0.0709, 0.2597]], "relaxed_in": "r²SCAN+rVV10", "before_relaxation": {"source": "a calculated one from the Alexandria database", "space_group": "P2_1/c", "cell": {"a": 7.592, "b": 8.257, "c": 13.143, "beta": 123.18}, "sites": [["Tl", "2a", 0, 0, 0], ["Tl", "4e", 0.2138, 0.0721, 0.7409], ["Np", "2d", 0.5, 0, 0.5], ["Cl", "4e", 0.1502, 0.1715, 0.4449], ["Cl", "4e", 0.2642, 0.7216, 0.4239], ["Cl", "4e", 0.4068, 0.0635, 0.2706]]}}, "notes_on_the_results": {"notes": ["DFT reaches this structure both by itself and after a learned potential has taken the relaxation's first steps. No distortion of lower symmetry was looked for, except any that an order of spins or orbitals brings, so the crystal may be unstable against one.", "Through its 6 Cl, Tl1 shares faces with 2 Tl, edges with 2 Tl, and corners with 4 Tl (Tl–Cl–Tl 108 to 124°) and 6 Np. Through its 7 Cl, Tl2 shares a face with 1 Tl, edges with 4 Tl and 3 Np, and corners with 6 Tl and 1 Np. Through its 6 Cl, Np shares edges with 6 Tl, and corners with 8 Tl.", "The magnetic order is undecided, since the lowest states are too close to rank with confidence. The spins lie 7.2 Å or more apart and hardly couple, so they would be paramagnetic at all but the lowest temperatures.", "The band gap is indirect, from the zone-boundary point k = (0, 0.5, 0.5) to Γ. Both edges of the gap belong to the majority spin. The least direct gap within one spin lies at a point near k = (0.07, 0.33, −0.07). r²SCAN puts the filled 5f levels of neptunium too high and the empty ones too low, so the real gap may be much wider than r²SCAN's, as it was by 1.5 to 2 eV in our tests of three dioxides. Here k is in the reciprocal axes of the conventional cell."]}, "run_times": {"relaxation_and_ground_state": ["The learned potential PET-OMat, first guess at the structure, which DFT may not use (20 atoms): 14 s on 4 vCPUs (Intel Xeon).", "r²SCAN+rVV10 single point, 15 runs (spin-polarised): from 27 s (20 atoms, 16 k-points, light settings) to 6.2 min (20 atoms, 18 k-points) on 16 vCPUs, summing to 25 min.", "r²SCAN+rVV10 relaxation, with its SCF unconverged (20 atoms, 18 k-points, spin-polarised): 3.0 min on 16 vCPUs (Intel Xeon).", "r²SCAN+rVV10 relaxation, 7 runs (spin-polarised): from 89 s (20 atoms, 12 k-points, 2 steps) to 41 min (20 atoms, 18 k-points, 15 steps) on 16 vCPUs, summing to 61 min.", "r²SCAN+rVV10 single point with band energies, 3 runs (20 atoms, spin-polarised): from 2.6 min (12 k-points, bands at 18 k-points) to 4.0 min (72 k-points, bands at 71 k-points) on 16 vCPUs (Intel Xeon), summing to 9.9 min.", "r²SCAN+rVV10+SOC single point with band energies, 2 runs (20 atoms, 12 k-points): 21 min (bands at 18 k-points) and 1.8 h (with a search for the band edges over many further k-points) on 16 vCPUs (Intel Xeon).", "Together these used 61 vCPU-hours."]}}